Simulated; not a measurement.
{"formula": "BaRh2Ge4S6", "space_group": "Pbca", "property": "point defect", "of": {"defect": "Rh vacancy"}, "method": {"name": "HSE06 supercell at one k-point, with the atoms held where r²SCAN left them after a search in PBEsol, and corrected for its size", "program": "VASP 6.6.1, with our DFT code for the band gap and the permittivities, and pydefect 0.10.1 for the correction"}, "notes": ["Charges from +3 to −3 were calculated, in a supercell of 104 atoms whose images lie 8.4 Å apart. There, at one mean-value k-point, away from Γ, VASP relaxed 21 defect structures with PBEsol, and then, with r²SCAN, the best at each charge that the defect held. A relaxation stops, often at its first step in the second functional, once it is predicted to gain under 4 meV more in the first or 8 meV in the second, and that gain is counted. One that runs out of steps may have up to 50 meV left. The size correction (after Kumagai and Oba) uses a static permittivity of 16.2 to 18.6 by axis.", "The remaining notes are on the crystal's structure and ground state.", "The gap in r²SCAN is typically 20 to 30% too narrow, by our tests."], "caution": "Some of these results are doubtful; see the notes after them.", "structure": {"cell": {"a": 5.93, "b": 29.333, "c": 5.989}, "sites": [["Ba", "4a", 0, 0, 0], ["Rh", "8c", 0.0126, 0.2005, 0.4953], ["Ge", "8c", 0.0815, 0.6234, 0.9187], ["Ge", "8c", 0.1101, 0.6841, 0.3799], ["S", "8c", 0.0041, 0.5516, 0.0044], ["S", "8c", 0.0119, 0.1135, 0.9625], ["S", "8c", 0.1258, 0.2233, 0.8813]], "relaxed_in": "r²SCAN", "starting_structure": "a measured one from the Crystallography Open Database"}, "values": {"host_band_gap_eV": 2.06, "further_charges_may_be_stable": true}, "ground_state": {"method": "r²SCAN", "program": "our DFT code", "energy_above_hull_meV_per_atom": 13, "magnetic_order": "none"}, "notes_on_the_results": {"notes": ["VASP then ran HSE06 on five of the defect's structures and on the perfect cell, with the atoms held. Those are the states that were stable in r²SCAN or might become so, and the hybrid hasn't tested any other charge. The valence-band top is the perfect cell's highest level, moved by r²SCAN's step from its k-point to the true top, and the gap of 2.1 eV is HSE06's by our DFT code.", "As the Fermi level rises through the gap, the defect's charge goes from +1 to −1, then −2, then −3. (+1/−1) lies 0.97 eV above the valence-band top and 1.09 eV below the conduction-band bottom. It takes more than one electron at once, but there the charge 0 lies 0.01 eV higher, so near that a negative U isn't shown. (−1/−2) lies 1.56 eV above the valence-band top and 0.50 eV below the conduction-band bottom. (−2/−3) lies 1.75 eV above the valence-band top and 0.31 eV below the conduction-band bottom.", "Counting from the valence-band top, the study from r²SCAN's energies, in the same gap, has (+1/0) at 0.88 eV; (0/−1) at 0.93 eV; (−1/−2) at 1.45 eV; (−2/−3) at 1.53 eV.", "At a charge of +1, its 3 nearest Ge (at first 2.39 to 2.41 Å away) move about 0.1 Å outwards, and its 3 nearest S (at first 2.43 to 2.50 Å away) move about 0.05 Å outwards, and two Ge have formed a bond of 2.85 Å. At a charge of −1, its 3 nearest Ge (at first 2.39 to 2.41 Å away) move by up to 0.1 Å outwards and 0.2 Å inwards, and its 3 nearest S (at first 2.43 to 2.50 Å away) move about 0.05 Å outwards. At a charge of −2, with one unpaired electron and 62% of the atoms' spin on two Rh and two Ge, its 3 nearest Ge (at first 2.39 to 2.41 Å away) move about 0.1 Å inwards, and its 3 nearest S (at first 2.43 to 2.50 Å away) move about 0.05 Å outwards. At a charge of −3, its 3 nearest Ge (at first 2.39 to 2.41 Å away) move by up to 0.3 Å inwards, and its 3 nearest S (at first 2.43 to 2.50 Å away) move about 0.05 Å outwards, and two Ge have formed a bond of 2.76 Å.", "Not every starting structure settled in the search for a distortion that traps a hole at a charge of −1, so a lower state at a charge of 0 may have been missed.", "In r²SCAN another spin lay about as low at a charge of −1. The hybrid wasn't run with that spin, so such a charge may be more stable than it seems here.", "The charge −2 is stable by only 0.09 eV, which is within this method's error, so it may not be stable at all."], "on_the_method": {"known_error": "This sort of defect wasn't checked systematically, but donors' levels deeper than 0.1 eV were 0.3 eV from measured ones on average, and anion vacancies' 0.5 eV."}}, "run_times": {"this_property": ["Our DFT code, r²SCAN single point (52 atoms, 18 k-points): 15 s on 16 vCPUs (AMD EPYC).", "Our DFT code, HSE06 single point with band energies (52 atoms, 9 k-points, bands at 2 k-points): 5.7 min on 32 vCPUs (AMD EPYC).", "Our DFT code, r²SCAN single point with band energies (52 atoms, 25 k-points, bands at 4 k-points): 20 s on 16 vCPUs (AMD EPYC).", "Our DFT code, r²SCAN DFPT Γ-point phonons, permittivity and Born charges with their ground state (52 atoms, 25 k-points, further k-points of its own for the field's response): 12 min on 16 vCPUs (AMD EPYC).", "pydefect, finite-size charge corrections, 46 runs: 2 to 9 s each on 4 vCPUs, summing to 2.9 min.", "Its runs, timed or not, include those on the perfect crystal, and the semilocal search for the defect's structures."]}}